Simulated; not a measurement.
{"formula": "Na3Y3HfSe8", "space_group": "R-3m", "property": "Bader charges", "method": {"name": "r²SCAN+rVV10, with Bader's analysis of the density", "program": "our DFT code", "known_error": "In our tests on over 100 crystals, our DFT code's and VASP's mean charges of an element differed by 0.01 e in the median, and by about 0.3 e at most, in perchlorates, where our DFT code's match a calculation with all the electrons."}, "notes": ["Sites are numbered by element in the order of the structure's list, and are given only where an element's atoms differ by 0.05 e or more.", "A Bader charge is not an oxidation state: in a salt it's usually smaller, and in an alloy it also counts how the atoms share the space.", "Our own script averages the atoms' charges, and gives any maximum of the density on a bond between two like atoms of a non-metal or metalloid to those atoms.", "The values leave out spin–orbit coupling.", "The remaining notes are on the crystal's structure and ground state.", "The gap in r²SCAN+rVV10 is typically 20 to 30% too narrow, by our tests.", "With spin–orbit coupling a gap in r²SCAN+rVV10 is usually too narrow, so it needn't be nearer the real one than the gap without."], "values": {"mean_charges_e": {"Na": 0.86, "Y": 1.97, "Hf": 2.14, "Se": -1.33}, "charges_of_unlike_sites_e": {"Se1": -1.4, "Se2": -1.3}, "mean_basin_volumes_Å3": {"Na": 9.4, "Y": 15.0, "Hf": 13.4, "Se": 37.8}}, "structure": {"cell": {"a": 8.098, "c": 20.717}, "sites": [["Na", "9d", 0.5, 0, 0.5], ["Y", "9e", 0.5, 0, 0], ["Hf", "3a", 0, 0, 0], ["Se", "6c", 0, 0, 0.2553], ["Se", "18h", 0.1582, 0.8418, 0.0747]], "relaxed_in": "r²SCAN+rVV10", "starting_structure": "a calculated one from the Alexandria database"}, "ground_state": {"method": "r²SCAN+rVV10", "program": "our DFT code", "energy_above_hull_meV_per_atom": 14, "magnetic_order": "none"}, "run_times": {"this_property": ["Our DFT code, r²SCAN+rVV10 single point with Bader charges (15 atoms, 100 k-points): 61 s on 4 vCPUs (Intel Xeon)."]}}